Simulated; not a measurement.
{"material": "P6/mmm TaB₂(10-11) on Pm-3m NdCd(110)", "family": "joints between two conductors", "design": {"substrate": "NdCd", "film": "TaB2", "fit": 1}, "method": "One abrupt interface between two stoichiometric slabs in vacuum, at 0 K, with the film strained to the substrate. Indices are on the axes of each space group's standard setting. Each crystal was relaxed beforehand in r²SCAN+rVV10 in VASP. The learned potential PET-MAD ranked its faces and endings, and with D3 chose the arrangement, and but for magnetic metals and some other magnets set the film's thinning and inner displacements and each slab's far face, which DFT holds as they are. r²SCAN+rVV10 in our DFT code (PAW, 480 eV, dipole correction) relaxed up to 6 Å on each side of the interface, and the same atoms of each slab alone, for up to three pairs of endings. The values are those of the pair with the highest work of separation less the cost of its two cuts, which is the potential's less what the bare slabs gain in DFT.", "check_against_measurements": {"summary": "The works were compared with published values for 30 pairs. The 6 pairs of solid elements, whose values rest on estimated surface energies, were 0.27 J/m² off (root mean square), but the 24 of a metal on a carbide, nitride or boride, mostly measured as liquid drops and then raised by 28% (the median by which the solid metals' calculated surface energies exceed their liquids' measured surface tensions), were 1.3 J/m² too high on average, and their differences hardly beat predicting none (1.15 against 1.26 J/m²). The work functions of 41 faces, nearly all of elements, were 0.31 eV off, and 0.11 eV too low on average. Works between other compounds, and the distance, are unchecked. About a fifth of the library was added after this comparison: most of its magnets, ordered alloys and semimetals, every crystal of over 24 atoms, and those with Pr, Nd or a noble gas.", "properties": {"work of separation": {"bar": "missed, with an error in a change of 1.18 J/m², against a bar of 0.45 and 1.44 for predicting no change", "least_change_taken_as_resolved": "1.45 J/m²"}, "contact potential": {"bar": "missed, with an error in a change of 0.41 eV, against a bar of 0.30 and 0.82 for predicting no change", "least_change_taken_as_resolved": "0.45 eV"}}}, "warnings": ["The 4f electrons of Nd are held in the core, as for a trivalent atom, by pslibrary's PAW files with an added f projector that was set by agreement with VASP.", "Nothing tests how far the two crystals would react in time, or whether this interface could be grown. Other faces, endings or oxygen contents can give very different values."], "substrate": {"formula": "NdCd", "space_group": "Pm-3m", "lattice_lengths_A": [3.823, 3.823, 3.823], "face": "(110)", "cells_in_the_ending": 1, "outer_planes_before_relaxing": "NdCd, NdCd at 2.7 Å", "on_the_relaxed_bare_face": "each element's outermost atom lies at a depth of 0.0 Å for Nd and 0.1 Å for Cd", "bare_work_function_eV": 3.49}, "film": {"formula": "TaB2", "space_group": "P6/mmm", "lattice_lengths_A": [3.082, 3.082, 3.31], "face": "(10-11)", "cells_in_the_ending": 1, "outer_planes_before_relaxing": "B, Ta at 0.3 Å, B at 0.7 Å, B at 2.1 Å", "on_the_relaxed_bare_face": "each element's outermost atom lies at a depth of 0.0 Å for B and 0.4 Å for Ta", "note": "The lattice lengths are the unstrained crystal's, and the bare levels the strained film's.", "bare_work_function_eV": 4.55}, "fit": "6 cells of TaB₂(10-11) on 4 of NdCd(110), with [1-210] along [1-12], in 82.7 Å² and 148 atoms; the film is strained by +3.8% and +1.3% in the plane and −0.5% along its normal", "values": {"work_of_separation_J_per_m2": 2.54, "shortest_distance_across_A": 2.48, "contact_potential_eV": 1.06}, "standard_errors": {}, "definitions": {"work_of_separation_J_per_m2": "The energy to part the interface into two relaxed slabs, with the film still strained.", "shortest_distance_across_A": "The shortest distance between an atom of the substrate and one of the film.", "contact_potential_eV": "The film's work function less the substrate's, on the bare faces that join."}, "search": ["the learned potential PET-MAD, with D3's dispersion, relaxed 32 placings, and has a work of separation of 2.71 J/m² for this one", "NdCd ends, before relaxing and in one cell of its face, in NdCd, NdCd at 2.7 Å", "TaB₂ ends, before relaxing and in one cell of its face, in B, Ta at 0.3 Å, B at 0.7 Å, B at 2.1 Å", "the potential has no spin, and was given La in place of Nd"], "other_endings": [], "bonding": "shortest distance across 2.48 Å (B–Cd, the film's atom first); contacts within 1.17 times their covalent radii and 0.7 Å of both atoms' shortest: B–Cd 4.8 per nm² at 2.48–2.62 Å, B–Nd 12.1 per nm² at 2.56–3.25 Å, Ta–Cd 4.8 per nm² at 2.89–3.11 Å, Ta–Nd 4.8 per nm² at 3.05–3.41 Å", "structure": {"cell_A": [[7.645, 5.406, 0.0], [-7.645, 5.406, 0.0], [0.0, 0.0, 38.4]], "symbols": "Nd Cd Nd Cd Nd Cd Nd Cd Nd Cd Nd Cd Nd Cd Nd Cd Nd Cd Nd Cd Nd Cd Nd Cd Nd Cd Nd Cd Nd Cd Nd Cd Nd Cd Nd Cd Nd Cd Nd Cd B Ta B B Ta B B Ta B B Ta B B Ta B B Ta B B Ta B B Ta B B Ta B B Ta B B Ta B B Ta B B Ta B B Ta B B Ta B B Ta B B Ta B B Ta B B Ta B B Ta B B Ta B B Ta B B Ta B B Ta B B Ta B B Ta B B Ta B B Ta B B Ta B B Ta B B Ta B B Ta B B Ta B B Ta B B Ta B B Ta B", "substrate_atoms": 40, "positions_from_the_learned_potential_A": [[-3.83, 5.4, 6.95], [-1.91, 8.11, 7.25], [3.82, 2.7, 9.95], [-1.91, 5.41, 9.63], [-3.82, 5.41, 12.66], [-1.91, 8.11, 12.66], [3.77, 2.68, 15.52], [-1.88, 5.42, 15.32], [-3.38, 5.56, 18.23], [-1.67, 8.25, 18.26], [7.64, 5.4, 6.95], [1.91, 2.7, 7.25], [-0.01, 2.7, 9.95], [-5.73, 5.41, 9.63], [0.0, 0.0, 12.66], [1.91, 2.7, 12.66], [-0.15, 2.7, 15.62], [-5.74, 5.44, 15.43], [7.56, 5.46, 18.27], [1.62, 2.67, 18.49], [-0.0, 5.4, 6.95], [1.91, 8.11, 7.25], [-0.01, 8.11, 9.95], [1.92, 5.41, 9.63], [-0.0, 5.41, 12.66], [1.91, 8.11, 12.66], [0.04, 8.12, 15.44], [1.89, 5.35, 15.33], [0.25, 5.76, 18.29], [2.23, 8.38, 18.44], [3.82, 5.4, 6.95], [-1.91, 2.7, 7.25], [3.82, 8.11, 9.95], [5.74, 5.41, 9.63], [3.82, 5.41, 12.66], [-1.91, 2.7, 12.66], [3.73, 8.09, 15.48], [5.66, 5.38, 15.41], [3.68, 5.03, 18.32], [-2.2, 2.54, 18.31], [-3.52, 3.83, 31.45], [-5.86, 4.43, 31.07], [3.23, 7.79, 31.13], [3.9, 6.84, 29.45], [-3.56, 3.88, 29.09], [-2.12, 1.84, 28.77], [2.39, 8.99, 27.39], [3.83, 6.95, 27.04], [-3.66, 4.01, 26.7], [-2.98, 3.07, 25.32], [2.27, 9.15, 24.98], [3.71, 7.11, 24.63], [-4.54, 5.25, 23.26], [-3.1, 3.23, 22.91], [2.18, 9.24, 22.58], [2.85, 8.31, 21.09], [-4.67, 5.36, 20.96], [-3.19, 3.36, 20.51], [0.3, 1.12, 31.45], [-2.03, 1.72, 31.07], [7.06, 5.08, 31.13], [0.08, 9.55, 29.45], [0.26, 1.17, 29.09], [-5.94, 4.55, 28.77], [6.21, 6.28, 27.39], [0.01, 9.65, 27.04], [0.17, 1.31, 26.7], [-6.81, 5.77, 25.32], [6.1, 6.44, 24.98], [-0.11, 9.81, 24.63], [-0.7, 2.55, 23.25], [-6.92, 5.91, 22.94], [-1.62, 1.17, 22.58], [6.69, 5.63, 21.08], [-0.76, 2.67, 20.92], [0.68, 0.62, 20.66], [1.58, 7.43, 31.45], [-0.76, 8.03, 31.07], [0.69, 5.98, 31.13], [1.35, 5.04, 29.45], [1.54, 7.48, 29.09], [2.98, 5.45, 28.77], [-0.16, 7.18, 27.39], [1.28, 5.14, 27.04], [1.44, 7.62, 26.7], [2.11, 6.67, 25.32], [-0.28, 7.34, 24.98], [1.17, 5.31, 24.64], [0.56, 8.85, 23.25], [2.01, 6.81, 22.9], [-0.36, 7.46, 22.58], [0.3, 6.5, 21.09], [0.48, 8.93, 20.92], [1.94, 6.87, 20.48], [5.4, 4.73, 31.45], [3.06, 5.33, 31.07], [4.51, 3.28, 31.13], [-2.47, 7.75, 29.45], [5.36, 4.78, 29.09], [-0.85, 8.15, 28.77], [3.66, 4.48, 27.39], [-2.54, 7.85, 27.04], [5.26, 4.92, 26.7], [-1.71, 9.37, 25.32], [3.55, 4.64, 24.98], [-2.66, 8.01, 24.63], [4.4, 6.15, 23.26], [-1.81, 9.53, 22.89], [3.47, 4.77, 22.56], [4.13, 3.85, 21.04], [4.35, 6.32, 20.95], [5.75, 4.27, 20.44], [-0.97, 5.63, 31.45], [-3.31, 6.23, 31.07], [-1.86, 4.18, 31.13], [-1.2, 3.24, 29.45], [-1.01, 5.68, 29.09], [0.43, 3.64, 28.77], [-2.71, 5.38, 27.39], [-1.27, 3.34, 27.04], [-1.11, 5.82, 26.7], [-0.44, 4.87, 25.32], [-2.82, 5.54, 24.98], [-1.38, 3.5, 24.64], [-1.99, 7.05, 23.26], [-0.55, 5.02, 22.93], [-2.93, 5.67, 22.58], [-2.29, 4.74, 21.03], [-2.06, 7.15, 20.95], [-0.64, 5.09, 20.62], [2.85, 2.92, 31.45], [0.51, 3.52, 31.07], [1.96, 1.48, 31.13], [-5.02, 5.94, 29.45], [2.81, 2.97, 29.09], [-3.39, 6.35, 28.77], [1.11, 2.68, 27.39], [-5.09, 6.04, 27.04], [2.72, 3.11, 26.7], [-4.26, 7.57, 25.32], [1.0, 2.84, 24.99], [-5.2, 6.21, 24.63], [1.85, 4.35, 23.27], [3.29, 2.33, 22.9], [0.92, 2.95, 22.6], [1.6, 2.02, 21.1], [1.75, 4.45, 20.96], [3.24, 2.42, 20.47]], "relaxed_positions_A": [[-3.83, 5.4, 6.95], [-1.91, 8.11, 7.25], [3.82, 2.7, 9.95], [-1.91, 5.41, 9.63], [-3.82, 5.41, 12.66], [-1.91, 8.11, 12.66], [3.76, 2.74, 15.36], [-1.89, 5.46, 15.23], [-3.45, 5.66, 18.02], [-1.65, 8.26, 18.14], [7.64, 5.4, 6.95], [1.91, 2.7, 7.25], [-0.01, 2.7, 9.95], [-5.73, 5.41, 9.63], [0.0, 0.0, 12.66], [1.91, 2.7, 12.66], [-0.06, 2.78, 15.5], [-5.73, 5.46, 15.32], [7.46, 5.51, 18.1], [1.63, 2.7, 18.26], [-0.0, 5.4, 6.95], [1.91, 8.11, 7.25], [-0.01, 8.11, 9.95], [1.92, 5.41, 9.63], [0.0, 5.41, 12.66], [1.91, 8.11, 12.66], [-0.01, 8.17, 15.35], [1.91, 5.45, 15.23], [0.24, 5.82, 18.15], [2.2, 8.43, 18.19], [3.82, 5.4, 6.95], [-1.91, 2.7, 7.25], [3.82, 8.11, 9.95], [5.74, 5.41, 9.63], [3.82, 5.41, 12.66], [-1.91, 2.7, 12.66], [3.78, 8.12, 15.34], [5.69, 5.47, 15.27], [3.69, 5.01, 18.09], [-2.29, 2.56, 18.14], [-3.51, 3.81, 31.27], [-5.84, 4.41, 30.88], [3.25, 7.77, 30.94], [3.91, 6.83, 29.26], [-3.55, 3.86, 28.9], [-2.11, 1.83, 28.58], [2.4, 8.97, 27.2], [3.84, 6.93, 26.86], [-3.64, 4.0, 26.51], [-2.97, 3.05, 25.14], [2.28, 9.11, 24.81], [3.74, 7.08, 24.45], [-4.53, 5.22, 23.07], [-3.09, 3.22, 22.75], [2.19, 9.21, 22.4], [2.87, 8.26, 20.9], [-4.66, 5.32, 20.8], [-3.19, 3.34, 20.31], [0.31, 1.11, 31.27], [-2.02, 1.71, 30.88], [7.07, 5.07, 30.94], [0.09, 9.53, 29.26], [0.28, 1.16, 28.9], [-5.93, 4.53, 28.58], [6.22, 6.27, 27.2], [0.02, 9.63, 26.86], [0.18, 1.3, 26.51], [-6.8, 5.76, 25.14], [6.1, 6.41, 24.8], [-0.09, 9.78, 24.45], [-0.69, 2.53, 23.06], [-6.92, 5.89, 22.77], [-1.61, 1.14, 22.39], [6.72, 5.58, 20.91], [-0.75, 2.65, 20.74], [0.69, 0.59, 20.46], [1.59, 7.42, 31.27], [-0.75, 8.01, 30.88], [0.7, 5.97, 30.94], [1.36, 5.03, 29.26], [1.55, 7.47, 28.9], [2.99, 5.43, 28.58], [-0.15, 7.17, 27.2], [1.29, 5.13, 26.86], [1.45, 7.6, 26.51], [2.12, 6.66, 25.14], [-0.27, 7.32, 24.81], [1.19, 5.28, 24.46], [0.58, 8.81, 23.06], [2.03, 6.78, 22.73], [-0.35, 7.43, 22.39], [0.33, 6.46, 20.91], [0.5, 8.9, 20.74], [1.95, 6.85, 20.26], [5.41, 4.71, 31.27], [3.08, 5.31, 30.88], [4.52, 3.27, 30.94], [-2.46, 7.73, 29.26], [5.37, 4.76, 28.9], [-0.83, 8.14, 28.58], [3.67, 4.47, 27.2], [-2.53, 7.83, 26.86], [5.28, 4.9, 26.51], [-1.7, 9.36, 25.14], [3.57, 4.61, 24.8], [-2.63, 7.98, 24.45], [4.41, 6.13, 23.07], [-1.81, 9.51, 22.71], [3.49, 4.74, 22.37], [4.15, 3.81, 20.85], [4.38, 6.29, 20.78], [5.76, 4.25, 20.24], [-0.96, 5.61, 31.27], [-3.3, 6.21, 30.88], [-1.85, 4.17, 30.94], [-1.18, 3.23, 29.26], [-1.0, 5.66, 28.9], [0.44, 3.63, 28.58], [-2.7, 5.37, 27.2], [-1.25, 3.33, 26.86], [-1.09, 5.8, 26.51], [-0.42, 4.85, 25.14], [-2.82, 5.51, 24.81], [-1.36, 3.47, 24.46], [-1.97, 7.02, 23.07], [-0.54, 5.0, 22.76], [-2.91, 5.64, 22.39], [-2.27, 4.71, 20.84], [-2.05, 7.13, 20.76], [-0.61, 5.06, 20.45], [2.86, 2.91, 31.27], [0.53, 3.51, 30.88], [1.97, 1.47, 30.94], [-5.01, 5.93, 29.26], [2.83, 2.96, 28.9], [-3.38, 6.33, 28.58], [1.12, 2.66, 27.2], [-5.08, 6.03, 26.86], [2.73, 3.1, 26.51], [-4.25, 7.56, 25.14], [1.01, 2.81, 24.81], [-5.18, 6.18, 24.46], [1.87, 4.32, 23.08], [3.3, 2.29, 22.74], [0.94, 2.93, 22.41], [1.61, 1.99, 20.91], [1.77, 4.41, 20.79], [3.23, 2.39, 20.27]], "largest_force_eV_per_A": 0.072}, "run_times": ["structure search with the learned potential PET-MAD and D3 (148 atoms): 189 s on 16 vCPUs (AMD EPYC).", "r²SCAN+rVV10 relaxation of a slab in our DFT code, 3 runs (40 to 148 atoms): 38 to 445 s each on 16 vCPUs (AMD EPYC, Intel Xeon).", "r²SCAN+rVV10 single point of a slab in our DFT code, 3 runs (40 to 148 atoms): 30 to 257 s each on 16 vCPUs (AMD EPYC, Intel Xeon)."]}